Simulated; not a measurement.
{"material": "amorphous Ta₅₀Bi₃₀Ti₁₂Nb₈ oxide", "nominal_atomic_percent": {"Bi": 9.55, "Nb": 2.55, "O": 68.15, "Ta": 15.92, "Ti": 3.82}, "how_its_cells_were_made": "The learned potential PET-MAD-S 1.6 cooled 6 melts of about 100 atoms (starting temperature 4000 to 4300 K) at 89 to 95 K/ps, with its pressure corrected to DFT's, to 45% of their starting temperature, and then to 300 K in a few ps. VASP, in r²SCAN+rVV10 without spin, then relaxed each glass's atoms and volume at 0 K. Springs kept the hot anions from pairing. So fast a quench leaves more disorder than a real glass has, and the composition may really crystallise or unmix.", "cell": "Number 1 of 6. One cell's values scatter about the glass's.", "atoms_in_the_cell": {"Bi": 10, "Nb": 2, "O": 68, "Ta": 16, "Ti": 4}, "structure": {"method": "A learned potential's quench, last relaxed in r²SCAN+rVV10 by our DFT code.", "cubic_cell_side_angstrom": 11.245, "positions_angstrom": {"Bi": [[10.04, 1.02, 4.23], [2.52, 1.4, 9.16], [1.51, 5.01, 8.92], [5.38, 4.39, 3.27], [3.72, 7.41, 7.77], [9.36, 3.93, 6.23], [1.73, 8.8, 10.18], [7.81, 9.99, 6.02], [4.06, 5.7, 11.18], [7.3, 2.19, 10.89]], "Nb": [[2.58, 2.88, 1.11], [3.8, 3.83, 6.95]], "O": [[8.9, 2.96, 4.33], [2.62, 6.83, 9.93], [3.1, 3.13, 5.31], [5.04, 5.01, 6.06], [7.19, 9.04, 9.95], [2.16, 0.58, 6.4], [7.13, 3.96, 9.61], [2.13, 3.18, 7.87], [4.88, 10.78, 10.76], [0.37, 1.62, 9.71], [10.94, 6.42, 7.35], [1.41, 11.08, 3.79], [4.28, 3.84, 1.45], [0.63, 8.79, 5.79], [8.06, 5.63, 7.21], [6.72, 0.87, 5.64], [5.98, 6.56, 8.14], [2.56, 2.07, 2.82], [4.89, 2.4, 7.45], [0.53, 2.18, 4.77], [2.7, 10.29, 1.24], [7.14, 6.94, 2.33], [3.32, 9.57, 6.47], [8.78, 8.7, 0.57], [4.03, 0.05, 4.55], [6.68, 9.74, 1.59], [2.01, 5.72, 6.65], [3.72, 5.03, 8.5], [1.01, 6.25, 3.91], [0.37, 0.27, 0.74], [10.03, 6.79, 5.2], [6.45, 0.98, 9.28], [5.01, 8.2, 0.63], [3.02, 1.51, 0.06], [5.49, 2.45, 3.96], [0.68, 3.0, 0.77], [8.48, 0.63, 7.58], [4.48, 8.94, 9.05], [7.17, 5.65, 4.62], [10.3, 10.47, 2.69], [8.64, 8.74, 3.42], [1.01, 8.48, 2.15], [10.18, 2.08, 2.41], [9.89, 10.58, 9.65], [7.83, 7.74, 5.8], [5.13, 0.39, 2.12], [9.41, 5.52, 2.91], [1.76, 10.66, 8.85], [7.71, 0.32, 3.24], [8.92, 6.81, 9.21], [7.6, 3.06, 7.04], [3.08, 6.26, 1.82], [3.81, 8.82, 3.02], [10.98, 8.12, 10.21], [6.81, 6.43, 10.86], [6.06, 9.86, 4.54], [1.63, 8.36, 8.07], [6.27, 10.42, 7.46], [9.13, 8.84, 7.8], [2.76, 7.66, 4.88], [10.41, 2.53, 7.38], [10.99, 11.01, 7.11], [9.21, 1.9, 9.95], [9.24, 3.4, 0.65], [7.13, 3.78, 2.22], [2.54, 4.27, 10.82], [8.88, 0.48, 0.79], [5.23, 7.74, 5.74]], "Ta": [[0.93, 10.41, 2.16], [10.51, 1.79, 0.29], [9.31, 8.86, 9.85], [2.26, 1.53, 4.7], [1.45, 10.1, 7.01], [2.28, 7.38, 3.02], [4.26, 9.23, 4.87], [6.95, 7.97, 0.81], [6.7, 1.51, 7.41], [8.49, 7.0, 3.92], [0.82, 6.89, 5.73], [4.58, 10.08, 1.18], [5.82, 0.64, 3.88], [10.17, 0.96, 8.38], [8.95, 3.75, 2.51], [7.32, 5.76, 9.18]], "Ti": [[5.85, 10.05, 9.26], [8.49, 10.42, 1.99], [6.36, 6.34, 6.17], [9.28, 7.14, 7.15]]}}, "density": {"method": "The volume that VASP's r²SCAN+rVV10 gave after the learned potential's quench.", "known_error": "It was 4% from the measured density (root mean square) in 45 oxide glasses and dense films.", "g_per_cm3": 7.53}, "thermal_conductivity": {"method": "Calculated by the harmonic theory of Allen and Feldman, in r²SCAN+rVV10 without spin, by our plane-wave PAW DFT code. That relaxed the cell's atoms again at its volume, to 0.003 eV/Å, and found its force constants by perturbation theory, at 500 eV and Γ. They were interpolated to 4×4×4 wavevectors, with the long-ranged forces of the Born charges. A mode's diffusivity sums its couplings to the others by the heat flux, and we gave that sum's delta function a Gaussian's standard deviation of 1 meV, which is four spacings of the lower half of the modes. The modes have Bose–Einstein statistics, and the structure is frozen at every temperature. Anharmonicity, the long free paths of sound waves, any electrons' heat and a film's interfaces are left out.", "known_error": "It usually reads low, and it failed its check on films. For about 55 bulk oxide glasses at room temperature, it gave a median 0.8 of the measured value, and 0.65 to 1.1 for eight in ten. About a quarter of those were measured as diffusivities, which we multiplied by our own heat capacities. For 19 oxide and nitride films the median was 0.8 too, but that range was 0.5 to 1.6, and it predicted the changes between one laboratory's films no better than assuming none. In–Zn and In–Ga–Zn oxides read 0.45 to 0.75, and no oxide of Hf or Zr could be checked. Other temperatures are nearly unchecked, and the cold values can be much lower still, as Si₃N₄'s was at 100 K.", "cautions": ["Some of these results are doubtful; see the notes after them."], "at_300_k_w_per_m_k": 0.656, "along_x_y_and_z_at_300_k_w_per_m_k": [0.628, 0.642, 0.697], "by_temperature_w_per_m_k": {"100 K": 0.33, "150 K": 0.451, "200 K": 0.542, "250 K": 0.607, "300 K": 0.656, "400 K": 0.717, "500 K": 0.753, "600 K": 0.774}, "notes_on_the_results": {"cautions": ["In this cell, some interpolated modes away from Γ are imaginary, and are left out."]}}, "dielectric_response": {"method": "Perturbation theory in r²SCAN+rVV10 by our DFT code, on a shifted 2×2×2 mesh, with the ions' part from the harmonic modes at Γ. One soft mode can dominate that part in a cell.", "known_error": "These weren't themselves checked against measurements. In 356 oxide cells both constants were a median 2% above those of a method in VASP, whose static constant erred by about 25% against measured oxides. That one was 1.6 to 1.8 times too high for five of nine films with much La or Zr, and only 0.4 to 0.6 of the four highest measured constants, those of Nb₂O₅, SrTa₂O₆, LaLuO₃ and a bismuth borate.", "electronic_dielectric_constant": 4.8, "static_dielectric_constant": 27.7, "mean_born_charges_e": {"Bi": 4.38, "Nb": 6.49, "O": -2.6, "Ta": 6.26, "Ti": 4.99}}, "run_times": ["r²SCAN+rVV10 relaxation, perturbation theory with a field and Allen–Feldman sums in our DFT code (100 atoms): 620 s on 16 vCPUs (AMD EPYC)."]}